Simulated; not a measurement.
{"formula": "Sr3CaO4", "space_group": "Cmmm", "property": "lattice thermal conductivity", "of": {"temperature_K": 300}, "method": {"name": "the phonons' Boltzmann equation with three-phonon, four-phonon and isotope scattering, and wave-like tunnelling between branches, on forces from r²SCAN", "program": "The DFT code, phono3py 4.13 and FourPhonon 1.3, with our own scripts for the force constants", "known_error": "In our test of r²SCAN near 300 K on 44 crystals that are bonded in three dimensions, it lay typically 13% above single crystals' measured values and 50% above polycrystals', and one in ten was off by a factor of 2."}, "notes": ["Sr and Ca are ordered here on sites with like surroundings, over which a real sample may mix them at random. The conductivity is the ordered model's. Scattering by disorder is left out, so the disordered alloy's may be several times lower, above all where it mixes unlike masses.", "The conductivity is a mean over directions, for the perfect lattice as it is at 0 K, whether or not that survives to this temperature.", "The force constants were fitted to the forces in 140 randomly displaced supercells, with Born charges found by perturbation theory with r²SCAN.", "The strongest bonds set the cubic forces' share, which says little of a loosely held atom.", "The carriers' medians are weighted by the heat that each mode carries, and that of the free path needn't be the product of the other two. These medians follow whichever modes still carry the heat, so more scattering can raise them.", "Branches are counted from the lowest at each wavevector.", "The phonons' mesh has 1,530 wavevectors, and a listed mode's share of the heat is that of all its equivalent wavevectors together. The modes nearest Γ also stand for the longer waves that the mesh misses, so their shares, and those of the lowest frequencies, depend on the mesh.", "Tunnelling between branches is in the conductivity, and is left out of the shares of the heat and of the medians.", "The grains' walls are taken to scatter every phonon. The values by axis within one grain have the bulk crystal's tunnelling.", "An element's sites are numbered in the order in which the structure lists them.", "Wavevectors q are in the reciprocal axes of the conventional cell.", "The remaining notes are on the crystal's structure and ground state.", "The gap in r²SCAN is typically 20 to 30% too narrow, by our tests."], "caution": "The crystal's structure or ground state is in some doubt; see the notes after the results.", "structure": {"cell": {"a": 7.181, "b": 10.146, "c": 3.587}, "sites": [["Sr", "2a", 0, 0, 0], ["Sr", "4f", 0.25, 0.25, 0.5], ["Ca", "2b", 0.5, 0, 0], ["O", "4h", 0.2589, 0, 0.5], ["O", "4i", 0, 0.2551, 0]], "relaxed_in": "r²SCAN", "starting_structure": "a calculated one from the Alexandria database"}, "values": {"conductivity_W_per_m_K": 6.9, "conductivity_by_axis_W_per_m_K": {"a": 7.0, "b": 6.3, "c": 7.4}, "isotopically_pure_conductivity_W_per_m_K": 6.9, "conductivity_in_100_nm_grains_W_per_m_K": 4.1, "conductivity_by_axis_within_one_100_nm_grain_W_per_m_K": {"a": 4.0, "b": 3.7, "c": 4.5}, "frequency_below_which_heat_is_carried_in_100_nm_grains_cm-1": {"50%": 91, "90%": 215}, "percent_of_heat_by_the_lowest_three_branches_in_100_nm_grains": 65, "lattice_thermal_diffusivity_mm2_per_s": 3.1, "isochoric_heat_capacity_MJ_per_m3_K": 2.25, "heat_carriers": {"median_free_path_nm": 52, "median_speed_km_per_s": 3.4, "median_lifetime_ps": 14, "percent_of_heat_capacity_that_carries_half_the_heat": 0.54}, "frequency_below_which_heat_is_carried_cm-1": {"50%": 61, "90%": 158}, "percent_of_heat_by_frequency_cm-1": {"0 to 25": 15, "25 to 50": 26, "50 to 75": 19, "75 to 100": 14, "100 to 125": 9, "125 to 150": 6, "150 to 175": 4, "175 to 200": 1, "200 to 225": 1, "225 to 250": 1, "over 250": 5}, "percent_of_heat_by_branch": {"1": 33, "2": 29, "3": 17, "4": 2, "5": 2, "6": 3, "7 to 24": 13}, "modes_that_carry_the_most_heat": [{"branch": 2, "at": "q = (1/9, 0, 1/17)", "equivalent_wavevectors": 4, "frequency_cm-1": 27, "speed_km_per_s": 3.5, "lifetime_ps": 190, "percent_of_heat": 4.2}, {"branch": 2, "at": "q = (0, 1/5, 0)", "equivalent_wavevectors": 2, "frequency_cm-1": 24, "speed_km_per_s": 3.5, "lifetime_ps": 230, "percent_of_heat": 3.9}, {"branch": 1, "at": "q = (1/9, 0, 0)", "equivalent_wavevectors": 2, "frequency_cm-1": 18, "speed_km_per_s": 3.6, "lifetime_ps": 300, "percent_of_heat": 3.8}, {"branch": 1, "at": "q = (1/9, 0, 1/17)", "equivalent_wavevectors": 4, "frequency_cm-1": 26, "speed_km_per_s": 3.4, "lifetime_ps": 150, "percent_of_heat": 3.4}, {"branch": 1, "at": "q = (0, 0, 1/17)", "equivalent_wavevectors": 2, "frequency_cm-1": 19, "speed_km_per_s": 3.5, "lifetime_ps": 240, "percent_of_heat": 3.3}, {"branch": 1, "at": "q = (0, 1/5, 0)", "equivalent_wavevectors": 2, "frequency_cm-1": 23, "speed_km_per_s": 3.4, "lifetime_ps": 200, "percent_of_heat": 3.2}, {"branch": 1, "at": "q = (1/9, 1/5, 1/17)", "equivalent_wavevectors": 8, "frequency_cm-1": 36, "speed_km_per_s": 3.5, "lifetime_ps": 64, "percent_of_heat": 2.9}, {"branch": 3, "at": "q = (1/9, 0, 0)", "equivalent_wavevectors": 2, "frequency_cm-1": 32, "speed_km_per_s": 6.1, "lifetime_ps": 56, "percent_of_heat": 2.1}], "heat_capacity_weighted_anharmonic_linewidth_percent_of_frequency": 3.1, "cubic_forces_at_classical_thermal_displacements_percent_of_harmonic": 15, "four_phonon_percent_of_heat_carrying_phonons_scattering": 10, "tunnelling_percent_of_conductivity": 5}, "ground_state": {"method": "r²SCAN", "program": "dft", "energy_above_hull_meV_per_atom": 27, "magnetic_order": "none"}, "notes_on_the_results": {"notes": ["The conductivity would be 12% higher without four-phonon scattering, and unchanged in the relaxation-time approximation.", "Our own correction for the longest sound waves, which phono3py's mesh samples poorly, gives 13% of the conductivity.", "Tunnelling isn't calculated again for the mean values without four-phonon scattering, with one isotope of each element and in grains, but is held at 0.31 W/(m K).", "By the fitted force constants, the lowest optical mode at Γ is 109 cm⁻¹, moving the atoms mostly along c, with 78% of its kinetic energy on Sr (64% on Sr1 and 13% on Sr2) and 19% on Ca; and the lowest mode of the waves that double the cell, at q = (1/2, 1/2, 0), is 82 cm⁻¹, moving the atoms mostly along c, with 93% of its kinetic energy on Sr (59% on Sr1 and 34% on Sr2).", "A separate calculation of its harmonic spectrum, by frozen waves, found no imaginary mode at its own wavevectors.", "The remaining notes are on the crystal's structure and ground state.", "Learned potentials relaxed some other structures of this formula and put them higher, and DFT didn't calculate them, so one may still be lower."]}, "run_times": {"this_property": ["Drawing of randomly displaced supercells: 1 s on 4 vCPUs (AMD EPYC).", "r²SCAN single point, 144 runs: from 6 s (32 atoms, 4 k-points) to 25 s (40 atoms, 2×2×2 k-mesh) on 4 vCPUs (AMD EPYC), summing to 34 min.", "r²SCAN DFPT permittivity and Born charges with their ground state (8 atoms, 80 k-points, further k-points of its own for the field's response): 17 s on 4 vCPUs (AMD EPYC).", "phono3py and FourPhonon, phonon Boltzmann transport with three-phonon scattering and randomly sampled four-phonon processes, after a fit of force constants to given forces (8 atoms, 1,530 three-phonon q-points): 3.7 min on 16 vCPUs (AMD EPYC).", "Together these used 3.3 vCPU-hours."]}}